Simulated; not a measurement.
{"formula": "Y5Sc4", "space_group": "P6_3/mcm", "property": "relaxed structure and formation energy", "method": {"name": "r²SCAN", "program": "dft", "known_error": "On alloys and other crystals with few anions or none in our tests, it missed measured formation enthalpies by 0.05 eV per atom and volumes by 1.5% on average. Its competing phases and elements may have used any of our builds. Put on one zero, their energies agreed within 0.13 meV per atom in nine of ten, but about one magnetic run in fifty ended in another state."}, "notes": ["The hull is built from a list of measured and predicted phases of these elements, in the same method. Most of those were relaxed by a learned potential and then loosely by DFT, which in a few left the potential's cell as it was.", "In our tests the cohesive energies of 22 transition metals missed by 0.4 eV per atom on average, and a compound carries its elements' errors in proportion.", "The states at the Fermi level are averaged over about 0.1 eV.", "A label such as Y1 counts that element's sites, in the structure's order.", "The formation energy is relative to hcp Y (ferromagnetic in r²SCAN, unlike the real metal; the moments lower that metal by about 40 meV per Y atom) and hcp Sc (ferromagnetic in r²SCAN, unlike the real metal; the moments lower that metal by about 40 meV per Sc atom).", "Our list of phases has no other structure of this formula, so none was compared."], "values": {"formation_energy_eV_per_atom": 0.079, "energy_above_hull_meV_per_atom": 79, "cohesive_energy_eV_per_atom": 4.0, "band_gap_eV": 0.0, "states_at_fermi_level_per_eV_per_atom": 1.02, "unenhanced_sommerfeld_coefficient_mJ_per_K2_per_mol_of_atoms": 2.4, "density_g_per_cm3": 3.95, "volume_Å3_per_atom": 29.13, "magnetic_order": "none", "dimensions_of_bonding": 3, "is_polar": false, "nearest_neighbours_Å": {"Y–Sc": 3.15, "Y–Y": 3.39}, "neighbours": {"Y1": "8 Y (2 at 3.39 and 6 at 3.75 Å) and 6 Sc at 3.47 Å", "Y2": "7 Sc at 3.15 to 3.44 Å and 4 Y at 3.75 Å", "Sc1": "6 Y at 3.27 Å and 8 Sc (2 at 3.39 and 6 at 3.80 Å)", "Sc2": "9 Y at 3.15 to 3.47 Å and 2 Sc at 3.80 Å"}, "lowest_mixture_of_other_formulas": [{"formula": "Y", "share_of_atoms": 0.556}, {"formula": "Sc", "share_of_atoms": 0.444}], "energy_above_that_mixture_meV_per_atom": 79}, "structure": {"cell": {"a": 9.457, "c": 6.771}, "sites": [["Y", "4d", "1/3", "2/3", 0], ["Y", "6g", 0.2963, 0, 0.25], ["Sc", "2b", 0, 0, 0], ["Sc", "6g", 0.6402, 0, 0.25]], "relaxed_in": "r²SCAN", "before_relaxation": {"source": "a calculated one from the Alexandria database", "space_group": "P6_3/mcm", "cell": {"a": 9.399, "c": 6.759}, "sites": [["Y", "4d", "1/3", "2/3", 0], ["Y", "6g", 0.3001, 0, 0.25], ["Sc", "2b", 0, 0, 0], ["Sc", "6g", 0.6429, 0, 0.25]]}}, "notes_on_the_results": {"notes": ["DFT reaches this structure both by itself and after a learned potential has taken the relaxation's first steps. No distortion of lower symmetry was looked for, except any that an order of spins or orbitals brings, so the crystal may be unstable against one.", "No lower state came from starting with parallel or opposed spins. The first, coarse run had moments, which died in the relaxation."]}, "run_times": {"relaxation_and_ground_state": ["The learned potential PET-MAD, first guess at the structure, which DFT may not use (18 atoms): 17 s on 4 vCPUs (Intel Xeon).", "r²SCAN single point, 3 runs (18 atoms): from 18 s (96 k-points, light settings) to 87 s (36 k-points, spin-polarised) on 4 vCPUs (Intel Xeon), summing to 3.0 min.", "r²SCAN single point, 11 runs (18 atoms): from 17 s to 46 s (both of those: 96 k-points, spin-polarised, light settings) on 16 vCPUs (Intel Xeon), summing to 4.7 min.", "r²SCAN relaxation, 3 runs (18 atoms): from 9 s (36 k-points, 4 steps) to 62 s (96 k-points, spin-polarised, 6 steps) on 16 vCPUs (Intel Xeon), summing to 2.2 min.", "r²SCAN single point with band energies (18 atoms, 150 k-points, bands at 68 k-points): 34 s on 16 vCPUs (Intel Xeon).", "Together these used 2.2 vCPU-hours."]}}